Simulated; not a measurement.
{"formula": "Sr3Cr2O8", "space_group": "C2", "property": "relaxed structure and ground state", "method": {"name": "PBE+U (U = 2.8 eV on Cr)", "program": "dft", "in_general": "The crystal is relaxed with density functional theory in a plane-wave PAW code, using PBE+U, with spin. That is PBE, a GGA functional, with Dudarev's U of 2.4 eV on V, 2.8 eV on Cr, 3.9 eV on Mn, 3.5 eV on Fe, 3.32 eV on Co, 6.2 eV on Ni, 4.38 eV on Mo and 6.2 eV on W. DFT starts from a learned potential's guess (PET-MAD or PET-OMat) where that lies near the starting structure, and from the starting structure too where the guess goes far. A few collinear magnetic orders are tried wherever a moment survives, and the relaxation keeps the starting symmetry unless such an order, or an order of the orbitals, lowers it. All this is at 0 K, for perfectly ordered crystals, without zero-point energy, spin–orbit coupling or long-range dispersion forces. Each U acts on the metal's d orbitals, made orthogonal to its neighbours' orbitals. The values are those that Wang et al. use (2021, Sci. Rep. 11, 15496), but we refitted V's, Cr's and Fe's to measured enthalpies, since theirs act on other orbitals and are too strong on these. With a U the d electrons can settle in several states. So where a magnetic ion's electrons have a choice of orbitals, or a magnet has little or no gap, the DFT code searches for the lowest state within the cell. Where its orbitals have less symmetry than the crystal, the atoms are free to follow.", "caveats": ["The reference energies of O₂, F₂, Cl₂ and each metal with a U, and most values of U, were fitted to measured formation enthalpies, which may have included this crystal's."]}, "caution": "Some of these results are doubtful; see the notes after them.", "structure": {"cell": {"a": 9.801, "b": 5.619, "c": 7.497, "beta": 115.76}, "sites": [["Sr", "2a", 0, 0, 0], ["Sr", "4c", 0.203, 0.042, 0.6093], ["Cr", "4c", 0.0941, 0.5405, 0.7836], ["O", "4c", 0.0089, 0.2839, 0.2968], ["O", "4c", 0.0263, 0.7783, 0.3145], ["O", "4c", 0.1739, 0.5884, 0.0308], ["O", "4c", 0.2315, 0.5447, 0.6986]], "relaxed_in": "PBE+U (U = 2.8 eV on Cr)", "starting_structure": "a measured one from the Crystallography Open Database", "before_relaxation": {"space_group": "R-3m", "cell": {"a": 5.562, "c": 20.221}, "sites": [["Sr", "3a", 0, 0, 0], ["Sr", "6c", 0, 0, 0.203], ["Cr", "6c", 0, 0, 0.405], ["O", "6c", 0, 0, 0.323], ["O", "18h", 0.164, 0.836, 0.103]]}}, "values": {"volume_Å3_per_atom": 14.3, "density_g_per_cm3": 4.42, "formation_energy_eV_per_atom": -2.63, "band_gap_eV": 0.54, "least_direct_gap_eV": 0.61, "magnetic_order": "ferromagnetic", "net_spin_moment_μB_per_formula_unit": 2.0, "largest_atomic_spin_moment_μB": 0.78}, "measured": ["The calculation began from the structure of COD 2002131 (Cuno and Müller-Buschbaum, Zeitschrift für anorganische und allgemeine Chemie, 1989, doi:10.1002/zaac.19895720111)."], "notes_on_the_results": {"notes": ["Relaxed Sr₃Cr₂O₈: space group C2, 13 atoms in the primitive cell, 14.30 Å³ per atom, 4.42 g/cm³", "The crystal began in space group R-3m with 13 atoms in the primitive cell, and lost some of that symmetry.", "Neighbours: Sr1 has 10 O (8 at 2.58 to 2.82 and 2 at 3.34 Å) [2 more O at 3.68 Å]. Sr2 has 10 O at 2.44 to 2.97 Å. Cr has 4 O (1 at 1.69, 1 at 1.71 and 2 at 1.72 Å) [CrO₄ tetrahedron, angles 104 to 116°]. O1, O2 and O4 have 1 Cr at 1.71 to 1.72 Å and 4 Sr at 2.58 to 2.97 Å. O3 has 1 Cr at 1.69 Å and 3 Sr (1 at 2.44, 1 at 2.82 and 1 at 3.34 Å). The shortest Sr–Cr distance is 3.38 Å, Sr–Sr 3.57 Å and Cr–Cr 3.83 Å.", "Formation energy: −2.630 eV per atom, from fcc Sr (space group Fm-3m), Cr's fitted energy and O₂'s fitted energy.", "Magnetism: ferromagnetic, with a net moment of 2.00 μB per formula unit (μ₀M = 0.125 T). The moments within atomic spheres, whose radii are about 0.4 of each atom's shortest bond and so grow with it, are Cr 0.78 μB.", "This is the lowest state found from 11 collinear starts. On the structure relaxed from parallel spins, rougher runs with fewer k-points give the states these energies in meV per Cr, by the share of Cr–Cr pairs that are opposed: parallel, 0; none at 3.83 Å, 1/3 at 4.37 Å and none at 5.62 Å, +1.2; none at 3.83 Å, 2/3 at 4.37 Å and none at 5.62 Å, +1.7; none at 3.83 Å, all at 4.37 Å and none at 5.62 Å, +1.8; all at 3.83 Å, none at 4.37 Å and none at 5.62 Å, +4.9. With the full k-points, and relaxed only where that promised a gain, the best other state lies 1.3 meV per Cr higher. The list leaves out further states, from +3.0 up.", "Occupations of the d shells' natural orbitals, out of 1 for each spin, with U = 2.8 eV on Cr: Cr, majority 0.97, 0.44 × 2, 0.41, 0.40 and minority 0.39, 0.37, 0.36, 0.34, 0.26.", "These electrons may settle in several states, and this is the lowest that a search found in this cell. Their orbitals have less symmetry than the starting structure, and the atoms were free to follow. A run that starts from free atoms' orbitals, with high parallel spins, ends instead in a metal. That lies 13 meV per atom above the lowest state that a search of the orbitals finds, with both on a starting guess that a learned potential had relaxed and DFT hadn't.", "Band gap (PBE+U): 0.54 eV, indirect, from the zone-boundary point k = (0.5, 0.5, 0) to a point near k = (0.44, 0.26, −0.59). Both edges belong to the majority spin. The least direct gap within one spin is 0.61 eV, at a point near k = (0.5, 0.39, −0.61). Here k is in the reciprocal axes of the conventional cell."]}, "run_times": {"this_calculation": ["PBE+U single point, 22 runs: from 5 s (13 atoms, 30 k-points, spin-polarised, light settings) to 79 s (13 atoms, 4×4×4 k-mesh, spin-polarised) on 4 vCPUs, summing to 11 min.", "PBE+U single point, 5 runs (spin-polarised): from 17 s (13 atoms, 240 k-points) to 1.7 min (26 atoms, 120 k-points) on 16 vCPUs, summing to 4.3 min.", "PBE+U search for the lowest filling of the orbitals, 3 runs (13 atoms, 16 k-points, spin-polarised, light settings): 4 to 77 s each on 4 vCPUs (AMD EPYC), summing to 2.6 min.", "PBE+U relaxation, 2 runs (13 atoms, spin-polarised): 2.1 min (96 k-points, 8 steps) and 3.0 min (128 k-points, 15 steps) on 16 vCPUs.", "PBE+U single point with band energies, 3 runs (13 atoms, 240 k-points, spin-polarised): from 37 s (bands at 52 k-points) to 48 s (bands at 15 k-points) on 16 vCPUs, summing to 2.2 min.", "Together these used 4.0 vCPU-hours."]}}